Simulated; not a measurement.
{"formula": "Rb3LaPu2Te6", "space_group": "C2/m", "property": "effective masses", "method": {"name": "r²SCAN+rVV10 without spin–orbit coupling or phonons, as the bare bands' conductivity masses, averaged over each edge's carriers at 300 K", "program": "The DFT code and BoltzTraP2 26.3.1"}, "notes": ["A carrier's mass is the harmonic mean over directions.", "The distance to the next band is the least at one k-point, among the states within 0.1 eV of the edge.", "The moments are held in their order, which a real crystal may have lost at 300 K. Another order, even of nearly the same energy, can halve or double a heavy mass.", "Values are capped at 50 mₑ. A heavier mass is only rough, and the interpolation's noise can make it far too light.", "The magnetic cell is 4 times as large as the crystal's primitive cell. That folds the bands, so the next band can be the same one, brought from another wavevector.", "In reality an actinide's 5f bands are much changed by spin–orbit coupling and by correlation, which are left out, so the figures for any edge that is made of them are only a rough guide.", "The remaining notes are on the crystal's structure and ground state.", "A partly filled 5f shell has several states in r²SCAN, and a calculation can end in one that is up to 0.1 eV per atom above the lowest, with another gap and another ranking of the magnetic orders.", "Spin–orbit coupling, which is left out, splits the 5f bands of plutonium, and may change the band gap markedly.", "With moments on an open 5f shell, the gap in r²SCAN+rVV10 was typically one to two thirds of HSE06's in our tests, both without spin–orbit coupling, which may narrow them.", "r²SCAN+rVV10 can choose the wrong magnetic order, or give one to a crystal that really has none."], "caution": "Some of these results are doubtful; see the notes after them.", "structure": {"cell": {"a": 8.05, "b": 13.937, "c": 8.802, "beta": 107.7}, "sites": [["Rb", "2a", 0, 0, 0], ["Rb", "4g", 0, 0.3351, 0], ["La", "2d", 0, 0.5, 0.5], ["Pu", "4h", 0, 0.1668, 0.5], ["Te", "4i", 0.2291, 0, 0.7055], ["Te", "8j", 0.2386, 0.3303, 0.7063]], "relaxed_in": "r²SCAN+rVV10", "starting_structure": "a calculated one from the Alexandria database"}, "values": {"electron_mass_mₑ": 28, "electron_masses_by_direction_mₑ": {"along a": 16, "along b": 24, "normal to the ab plane": "over 50"}, "electron_density_of_states_mass_mₑ": 16, "effective_density_of_conduction_states_at_300_K_per_cm3": 1.6e+21, "distance_to_the_next_conduction_band_of_its_spin_eV": 0.0, "hole_mass_mₑ": "over 50", "hole_masses_by_direction_mₑ": {"along b": "over 50", "along a": "over 50", "normal to the ab plane": "over 50"}, "hole_density_of_states_mass_mₑ": 14, "effective_density_of_valence_states_at_300_K_per_cm3": 1.3e+21, "distance_to_the_next_valence_band_of_its_spin_eV": 0.0}, "ground_state": {"method": "r²SCAN+rVV10", "program": "dft", "energy_above_hull_meV_per_atom": 0, "magnetic_order": "antiferromagnetic"}, "notes_on_the_results": {"notes": ["Electrons: 15.9 mₑ along a, 23.7 along b and 360 normal to the ab plane, with a harmonic mean of 27.8. Their density-of-states mass, with all bands and valleys, is 15.9 mₑ. At the edge's own wavevector, the next band of its spin lies 0.01 eV higher. Among the states within 0.1 eV of the edge, that vertical distance falls to zero.", "Holes: 56 mₑ along b, 130 along a and 3900 normal to the ab plane, with a harmonic mean of 120. Their density-of-states mass, with all bands and valleys, is 13.9 mₑ. At the edge's own wavevector, the next band of its spin lies 0.01 eV lower. Among the states within 0.1 eV of the edge, that vertical distance falls to zero.", "The gap of these bands, 0.92 eV, is well under HSE06's, 2.17, so their edges may be other states than the real ones, or have other shapes.", "The remaining notes are on the crystal's structure and ground state.", "The ground state's moments on plutonium are the spins alone, without the orbital moments that spin–orbit coupling brings. The real moments on plutonium, and their order, may be quite different, or they may vanish."], "on_the_method": {"known_error": "We have no test on magnets or on bands as narrow as its electrons' and holes', whose masses depend strongly on the functional, and whose real carriers often hop as small polarons."}}, "run_times": {"this_property": ["r²SCAN+rVV10 single point with band energies, 6 runs (48 atoms, 36 k-points, spin-polarised): from 16 min (bands at 13 k-points) to 65 min (bands at 160 k-points) on 16 vCPUs, summing to 4.1 h.", "BoltzTraP2, band interpolation and Boltzmann transport (48 atoms, 46 bands, 60 irreducible k-points): 5 s on 4 vCPUs (AMD EPYC).", "Together these used 66 vCPU-hours."]}}